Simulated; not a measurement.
{"material": "amorphous SiO₂/largely crystalline HfO₂ with an oxide layer of 75% Ge and 25% Zr", "family": "dipole layers between amorphous silica and largely crystalline hafnia", "design": {"dopant": "Zr", "codopant": "Ge", "share": 75}, "added_cations_1e14_per_cm2": {"Ge": 5.44, "Zr": 1.81}, "method": "Learned potentials made this structure. NEP89 quenched the two films, and PET-MAD relaxed them, and then, with every mass set to 25 u, melted the middle of the stack at 5000 K, held it at 3200 K for 4.5 ps, cooled it to 1400 K in 9 ps and then to 100 K, and relaxed it. r²SCAN at 500 eV (PAW, Γ point, dipole correction) then relaxed it for up to 12 steps, towards 0.12 eV/Å. Atoms tagged 0 stayed where the potentials put them, and those tagged 2 moved as one body. The undoped stacks' and crystalline oxides' values were calculated beforehand in the DFT code, with the same PAW files. A threshold shift is the vacuum step of a blank, which is the same stack with a layer of HfO₂, less this stack's.", "check_against_measurements": "This method missed its check: for six elements, differences between mean shifts were 0.32 V off, where 0.25 was allowed and predicting no change gives 0.44. That supports a large change's direction, and not its size. The other quantities are unchecked. No measured shift was compared for Ge. No measured shift was compared for Zr.", "limits": "There is no silicon channel, gate metal or fixed charge, and the layer was put at the interface by hand. The potentials have no explicit long-range electrostatics. PET-MAD's energies favour large dipoles more than r²SCAN's do, so it probably exaggerates differences between layers. The slab's free faces can set its gap. The melt's height is fixed by an assumed volume for each oxide, which the added thickness mostly repeats.", "note": "This is one small glass. Its step scatters from glass to glass by 0.6 to 1.2 V, depending on the layer, so only the mean of many is a prediction. A state's shares are as the DFT code divides it among the atoms, and another division would give other shares.", "zero_of_the_shifts": "The blank only adds HfO₂ to HfO₂, which should shift nothing, yet its vacuum step lies 0.26 ± 0.05 V from that of the stack with no layer, for an unknown cause. So the zero of these shifts is unsure by about that much, and those from the blank were mostly more negative than the measured ones. This layer's mean shift is negative from the blank and positive from the stack with no layer, so the calculation doesn't show which way it moves a threshold.", "threshold_shift_of_all_cells_V": {"mean": -0.076, "standard_error": 0.07, "cells": 124, "mean_from_the_stack_with_no_layer": 0.179}, "r2SCAN": {"vacuum_step_hafnia_less_silica_eV": -1.552, "slab_gap_eV": 3.757, "highest_filled_state_shares": {"O": 0.95, "Si": 0.0, "Hf": 0.02, "Ge": 0.01, "Zr": 0.01}, "lowest_empty_state_shares": {"O": 0.49, "Si": 0.0, "Hf": 0.3, "Ge": 0.21, "Zr": 0.0}, "threshold_shift_V": -0.071, "largest_force_left_eV_per_angstrom": 0.502, "dopants": {"Ge": {"effective_coordination_number": 4.25, "oxygen_bond_angstrom": 1.797, "share_of_its_oxygens_on_Si": 0.13, "share_of_its_oxygens_on_Hf": 0.74}, "Zr": {"effective_coordination_number": 4.96, "oxygen_bond_angstrom": 2.063, "share_of_its_oxygens_on_Si": 0.7, "share_of_its_oxygens_on_Hf": 0.4}}, "Si_O_Si_bridges": 42, "oxygens_on_one_Si": 13, "O_O_bonds": 0}, "structure_from_the_learned_potentials": {"cell_angstrom": [10.5, 10.5, 29.0], "elements": "O Si O Si O O O Si Si Si Si O O O O O O O Si O O O O O O O O Si Si O O O Si Si Si Si O O O O O Si O Si Si O O Si O O O Si Si Si O O Si O O O O O O O O O O Si Si O O Si O O O O Hf O Hf O Hf O O O O O O O Hf O O O O Hf O Hf Hf Hf Hf Hf O O O O O O O O Hf Hf O O O O O O O O Hf Hf O O Hf O Hf O O Hf O Hf O Hf O O Hf O Hf O Hf Hf O Hf O O Ge O O O Ge O O O Zr O O O O O Zr Ge O O O Ge Ge O O Ge", "tags": "111000110111011110001100110111010010110011110001111000000001000001000001122112111111121221121221221122221211112111222112122222222112112122121122111111111111111111111111", "positions_angstrom": [[8.627, 4.582, 12.865], [2.645, 4.439, 15.035], [6.352, 2.584, 9.787], [8.991, 2.382, 6.346], [5.299, 9.043, 7.245], [9.316, 6.219, 5.26], [5.646, 9.967, 14.168], [8.851, 0.612, 11.596], [4.609, 7.704, 7.828], [0.812, 5.315, 10.0], [5.221, 2.405, 10.971], [1.908, 0.715, 10.676], [9.418, 9.768, 7.608], [9.295, 9.602, 11.941], [7.837, 5.255, 10.28], [3.679, 6.854, 11.932], [4.106, 5.245, 9.714], [3.86, 3.095, 8.134], [1.38, 1.75, 6.705], [6.755, 5.609, 5.253], [1.489, 3.212, 15.528], [4.357, 7.726, 9.442], [10.026, 8.776, 5.259], [5.055, 3.831, 5.994], [5.371, 3.599, 12.082], [8.362, 0.904, 10.085], [8.08, 2.36, 7.7], [3.517, 6.652, 10.351], [8.924, 5.439, 11.548], [9.013, 7.045, 11.7], [10.437, 7.407, 7.458], [1.889, 6.554, 10.073], [5.292, 5.45, 5.926], [2.692, 6.386, 6.277], [2.848, 1.211, 9.442], [8.342, 5.941, 8.886], [5.788, 4.762, 14.675], [9.999, 5.685, 9.167], [0.071, 2.704, 6.619], [8.96, 0.892, 5.642], [1.749, 4.092, 9.491], [1.164, 1.251, 12.017], [0.048, 4.91, 11.422], [10.083, 8.267, 11.501], [9.948, 10.167, 6.11], [8.339, 5.241, 7.445], [8.464, 3.611, 5.427], [7.4, 1.602, 9.004], [7.846, 1.012, 12.781], [0.869, 7.888, 12.408], [1.384, 0.1, 13.139], [4.161, 2.634, 6.612], [5.199, 0.071, 7.76], [8.218, 5.172, 5.826], [0.951, 0.298, 6.107], [2.693, 2.35, 5.94], [10.4, 7.28, 5.827], [2.547, 5.174, 7.37], [3.906, 0.121, 8.739], [10.341, 8.545, 9.887], [8.208, 7.57, 8.727], [5.4, 6.366, 7.293], [3.919, 6.022, 5.243], [6.625, 0.3, 8.468], [1.715, 1.569, 8.269], [3.734, 2.299, 10.332], [4.995, 1.237, 6.634], [9.597, 8.398, 8.458], [3.162, 4.442, 8.698], [3.12, 7.67, 7.171], [1.366, 6.71, 5.426], [5.193, 3.594, 13.724], [3.34, 4.149, 16.632], [1.829, 9.756, 23.753], [1.83, 6.258, 23.757], [5.393, 4.471, 18.207], [6.94, 6.206, 18.655], [1.828, 2.755, 23.753], [6.81, 9.911, 18.47], [7.602, 8.053, 19.249], [3.921, 0.906, 19.633], [0.105, 6.35, 20.164], [3.099, 3.0, 19.277], [5.608, 6.305, 20.183], [9.604, 5.017, 15.432], [4.234, 4.508, 21.744], [7.106, 6.055, 16.593], [9.484, 4.514, 21.742], [2.98, 8.007, 23.329], [0.735, 8.35, 18.111], [0.052, 9.823, 20.146], [9.488, 8.006, 21.744], [1.484, 5.24, 14.029], [2.977, 1.006, 23.326], [6.755, 1.008, 21.94], [9.872, 4.636, 19.492], [0.394, 9.756, 22.224], [5.645, 6.258, 22.228], [9.71, 8.063, 19.463], [4.101, 7.686, 19.447], [9.481, 1.012, 21.741], [1.509, 4.508, 21.939], [9.52, 9.76, 23.692], [9.518, 2.76, 23.693], [9.141, 6.328, 18.114], [9.522, 6.258, 23.699], [5.332, 1.158, 18.242], [8.339, 0.234, 15.906], [1.829, 2.981, 17.603], [6.628, 2.785, 18.465], [6.759, 4.509, 21.938], [3.154, 0.817, 15.654], [0.059, 2.755, 20.082], [3.202, 5.891, 19.541], [4.23, 1.007, 21.743], [7.081, 6.257, 23.756], [4.271, 9.759, 23.701], [2.075, 0.875, 18.398], [4.972, 5.495, 16.334], [8.226, 1.008, 23.325], [7.597, 2.8, 16.739], [4.271, 6.255, 23.697], [8.23, 8.007, 23.327], [1.514, 8.007, 21.937], [2.977, 4.505, 23.327], [7.078, 2.76, 23.754], [6.761, 8.006, 21.939], [5.641, 2.759, 22.227], [7.08, 9.756, 23.754], [9.758, 1.029, 19.451], [7.799, 1.23, 19.213], [5.642, 9.756, 22.228], [1.38, 2.548, 13.02], [5.423, 9.71, 19.979], [0.392, 2.758, 22.224], [7.868, 4.351, 19.193], [8.228, 4.508, 23.327], [1.506, 1.007, 21.937], [4.328, 9.719, 15.656], [0.394, 6.259, 22.228], [5.372, 2.919, 20.176], [1.416, 1.148, 14.785], [4.236, 8.013, 21.746], [4.268, 2.757, 23.696], [8.858, 6.266, 16.31], [3.406, 6.004, 15.148], [3.595, 3.604, 14.007], [5.987, 9.407, 16.867], [6.188, 0.807, 13.275], [0.579, 10.189, 15.985], [9.838, 2.181, 14.741], [3.399, 8.872, 17.442], [2.437, 7.166, 13.465], [9.223, 7.907, 15.752], [2.895, 9.481, 19.795], [5.379, 0.968, 11.722], [5.15, 7.002, 17.819], [9.029, 9.712, 18.118], [10.343, 3.982, 13.79], [4.17, 4.393, 19.775], [5.857, 2.214, 14.263], [10.172, 1.876, 17.547], [3.199, 8.569, 14.523], [9.531, 9.506, 16.383], [1.983, 9.554, 18.212], [0.722, 4.424, 18.091], [10.126, 1.583, 11.648], [8.945, 1.869, 16.206]]}, "structure_after_r2SCAN": {"cell_angstrom": [10.5, 10.5, 29.0], "elements": "O Si O Si O O O Si Si Si Si O O O O O O O Si O O O O O O O O Si Si O O O Si Si Si Si O O O O O Si O Si Si O O Si O O O Si Si Si O O Si O O O O O O O O O O Si Si O O Si O O O O Hf O Hf O Hf O O O O O O O Hf O O O O Hf O Hf Hf Hf Hf Hf O O O O O O O O Hf Hf O O O O O O O O Hf Hf O O Hf O Hf O O Hf O Hf O Hf O O Hf O Hf O Hf Hf O Hf O O Ge O O O Ge O O O Zr O O O O O Zr Ge O O O Ge Ge O O Ge", "tags": "111000110111011110001100110111010010110011110001111000000001000001000001122112111111121221121221221122221211112111222112122222222112112122121122111111111111111111111111", "positions_angstrom": [[8.643, 4.678, 12.852], [2.813, 4.658, 14.885], [6.355, 2.611, 9.724], [8.991, 2.382, 6.346], [5.299, 9.043, 7.245], [9.316, 6.219, 5.26], [5.884, 9.867, 13.946], [8.936, 0.731, 11.536], [4.609, 7.704, 7.828], [0.83, 5.348, 9.996], [5.261, 2.404, 10.927], [1.943, 0.7, 10.653], [9.418, 9.768, 7.608], [9.331, 9.714, 11.899], [7.827, 5.296, 10.288], [3.772, 6.927, 11.87], [4.118, 5.25, 9.699], [3.86, 3.095, 8.134], [1.38, 1.75, 6.705], [6.755, 5.609, 5.253], [1.659, 3.432, 15.42], [4.383, 7.747, 9.429], [10.026, 8.776, 5.259], [5.055, 3.831, 5.994], [5.469, 3.568, 12.054], [8.41, 0.96, 10.036], [8.08, 2.36, 7.7], [3.548, 6.668, 10.316], [8.909, 5.536, 11.535], [9.012, 7.139, 11.685], [10.437, 7.407, 7.458], [1.917, 6.575, 10.06], [5.292, 5.45, 5.926], [2.692, 6.386, 6.277], [2.866, 1.219, 9.424], [8.342, 5.941, 8.886], [5.97, 4.699, 14.643], [10.001, 5.691, 9.178], [0.071, 2.704, 6.619], [8.96, 0.892, 5.642], [1.754, 4.106, 9.51], [1.22, 1.353, 11.948], [0.064, 5.018, 11.439], [10.085, 8.358, 11.473], [9.948, 10.167, 6.11], [8.339, 5.241, 7.445], [8.464, 3.611, 5.427], [7.401, 1.608, 8.978], [7.952, 1.206, 12.707], [0.892, 8.003, 12.34], [1.387, 0.252, 13.132], [4.161, 2.634, 6.612], [5.199, 0.071, 7.76], [8.218, 5.172, 5.826], [0.951, 0.298, 6.107], [2.693, 2.35, 5.94], [10.4, 7.28, 5.827], [2.547, 5.174, 7.37], [3.906, 0.121, 8.739], [10.356, 8.576, 9.865], [8.208, 7.57, 8.727], [5.4, 6.366, 7.293], [3.919, 6.022, 5.243], [6.625, 0.3, 8.468], [1.715, 1.569, 8.269], [3.754, 2.302, 10.334], [4.995, 1.237, 6.634], [9.597, 8.398, 8.458], [3.162, 4.442, 8.698], [3.12, 7.67, 7.171], [1.366, 6.71, 5.426], [5.321, 3.558, 13.695], [3.402, 4.569, 16.506], [1.938, 10.186, 23.519], [1.939, 6.688, 23.524], [5.533, 4.835, 17.938], [7.05, 6.604, 18.394], [1.936, 3.185, 23.52], [6.934, 10.326, 18.317], [7.701, 8.437, 19.073], [4.008, 1.268, 19.392], [0.212, 6.778, 19.934], [3.217, 3.427, 19.126], [5.726, 6.679, 19.928], [9.782, 5.323, 15.265], [4.343, 4.938, 21.51], [7.271, 6.427, 16.307], [9.592, 4.943, 21.509], [3.088, 8.436, 23.095], [0.723, 8.804, 17.824], [0.179, 10.229, 19.926], [9.596, 8.436, 21.51], [1.649, 5.413, 13.898], [3.085, 1.436, 23.092], [6.863, 1.438, 21.706], [9.974, 5.056, 19.264], [0.502, 10.186, 21.99], [5.753, 6.687, 21.994], [9.778, 8.474, 19.302], [4.188, 8.098, 19.127], [9.589, 1.442, 21.507], [1.618, 4.938, 21.705], [9.629, 10.19, 23.458], [9.627, 3.19, 23.46], [9.235, 6.746, 17.907], [9.63, 6.688, 23.466], [5.446, 1.546, 18.057], [8.814, 0.381, 15.59], [1.903, 3.402, 17.498], [6.763, 3.153, 18.216], [6.867, 4.939, 21.704], [3.485, 0.991, 15.345], [0.203, 3.173, 19.842], [3.338, 6.294, 19.278], [4.339, 1.437, 21.51], [7.19, 6.687, 23.523], [4.38, 10.188, 23.468], [2.299, 1.308, 18.095], [5.16, 5.784, 16.084], [8.334, 1.438, 23.092], [7.739, 2.91, 16.512], [4.38, 6.685, 23.463], [8.339, 8.437, 23.094], [1.622, 8.437, 21.704], [3.085, 4.935, 23.094], [7.186, 3.19, 23.521], [6.87, 8.436, 21.706], [5.749, 3.189, 21.994], [7.188, 10.186, 23.52], [9.846, 1.433, 19.274], [7.895, 1.649, 19.072], [5.75, 10.186, 21.995], [1.557, 2.695, 12.845], [5.491, 10.088, 19.765], [0.5, 3.188, 21.991], [7.998, 4.732, 18.901], [8.337, 4.938, 23.093], [1.614, 1.437, 21.703], [4.548, 9.859, 15.438], [0.502, 6.688, 21.994], [5.541, 3.383, 19.948], [1.729, 1.44, 14.642], [4.345, 8.443, 21.513], [4.376, 3.187, 23.462], [9.036, 6.604, 16.094], [3.676, 6.18, 14.804], [3.726, 3.659, 13.977], [6.17, 9.79, 16.715], [6.327, 0.802, 13.148], [1.011, 10.521, 16.094], [10.035, 2.43, 14.558], [3.482, 9.107, 17.184], [2.52, 7.352, 13.341], [9.532, 8.203, 15.562], [2.962, 9.868, 19.431], [5.468, 0.949, 11.628], [5.293, 7.366, 17.528], [9.103, 10.142, 17.969], [10.459, 4.208, 13.664], [4.33, 4.815, 19.545], [5.894, 2.129, 14.207], [10.307, 2.217, 17.381], [3.301, 8.755, 14.374], [9.904, 9.72, 16.363], [2.067, 9.997, 17.756], [0.773, 4.878, 17.84], [10.202, 1.712, 11.552], [9.14, 2.05, 15.993]]}, "run_times": ["melt and quench of 2 cells with the learned potential PET-MAD, 64 runs (168 atoms): 2,061 to 5,232 s each on 4 vCPUs (AMD EPYC, Intel Xeon).", "r²SCAN relaxation, 128 runs (168 atoms): 105 to 713 s each on 16 vCPUs (AMD EPYC, Intel Xeon).", "HSE06 single point, 3 runs (168 atoms): 410 to 518 s each on 16 vCPUs (AMD EPYC)."]}